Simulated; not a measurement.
{"formula": "SrGaPO", "space_group": "P6_3mc", "property": "Seebeck coefficient against doping and temperature", "of": {"carriers": "electrons"}, "method": {"name": "Boltzmann equation at a constant relaxation time, on HSE06's bands with spin–orbit coupling, as our own script fitted them to its levels and r²SCAN's", "program": "The DFT code and BoltzTraP2 26.3.1", "known_error": "In our only tests with gaps over 1 eV in r²SCAN, on three oxides and TiCoSb, whose gaps reach 2.2 eV, it fell short of all 14 measured coefficients, typically by a third. Our checks add no k-points between the lines that a note describes, so a value can occasionally be off by several times what they show, above all where many bands cross near an edge, as in a supercell."}, "notes": ["Each mass is that of one parabolic band with as many electrons and the same conductivity or Seebeck coefficient.", "The values without an axis are for grains of all orientations side by side.", "While one sign of carrier conducts, the coefficient depends on how the relaxation time changes with energy, and not on its length. The second set of values has scattering in proportion to the density of states, which in doped crystals missed measurements by more, nearly always falling short, and sometimes had the wrong sign.", "The highest power factor is sought among the dopings of 10¹⁷ to 10²¹ per cm³ that give the coefficient the carriers' own sign, and leave the Fermi level within 0.5 eV of the gap.", "Doping only moves the Fermi level in the static crystal's bands, which is crude at 10²¹ per cm³. Phonon drag and polarons are left out, and whether the crystal can be so doped or so heated isn't calculated.", "The remaining notes are on the crystal's structure and ground state.", "The gap in r²SCAN is typically 20 to 30% too narrow, by our tests."], "values": {"net_doping_per_cm3": [1e+18, 1e+19, 1e+20, 1e+21], "seebeck_coefficient_microvolt_per_K": {"300 K": [-525, -329, -154, -42], "600 K": [-626, -428, -237, -82], "900 K": [-681, -483, -288, -115]}, "seebeck_coefficient_with_scattering_by_density_of_states_microvolt_per_K": {"300 K": [-469, -274, -106, -26], "600 K": [-567, -370, -184, -51], "900 K": [-624, -426, -234, -77]}, "seebeck_coefficient_by_axis_microvolt_per_K": {"a": {"300 K": [-525, -329, -154, -43], "600 K": [-627, -429, -238, -83], "900 K": [-682, -484, -289, -116]}, "c": {"300 K": [-518, -322, -144, -33], "600 K": [-610, -412, -221, -62], "900 K": [-657, -459, -264, -84]}}, "conductivity_over_relaxation_time_1e18_per_ohm_m_s": {"300 K": [0.092, 0.92, 9.2, 92], "600 K": [0.093, 0.93, 9.3, 91], "900 K": [0.092, 0.92, 9.2, 89]}, "conductivity_over_relaxation_time_by_axis_1e18_per_ohm_m_s": {"a": {"300 K": [0.13, 1.3, 13, 130], "600 K": [0.13, 1.3, 13, 130], "900 K": [0.13, 1.3, 13, 130]}, "c": {"300 K": [0.019, 0.19, 1.9, 14], "600 K": [0.018, 0.18, 1.7, 14], "900 K": [0.016, 0.16, 1.6, 12]}}, "fermi_level_above_the_conduction_band_bottom_eV": {"300 K": [-0.09, -0.03, 0.05, 0.26], "600 K": [-0.24, -0.12, 0.01, 0.25], "900 K": [-0.41, -0.23, -0.04, 0.23]}, "conductivity_mass_in_electron_masses": {"300 K": [0.31, 0.31, 0.31, 0.3], "600 K": [0.3, 0.3, 0.3, 0.31], "900 K": [0.31, 0.31, 0.31, 0.32]}, "seebeck_mass_in_electron_masses": {"300 K": [1.3, 1.3, 1.4, 1.4], "600 K": [1.4, 1.4, 1.4, 1.4], "900 K": [1.4, 1.4, 1.4, 1.4]}, "highest_power_factor_over_relaxation_time_1e10_W_per_m_K2_s": {"300 K": 24, "600 K": 69, "900 K": 120}, "doping_at_that_power_factor_per_cm3": {"300 K": 3e+20, "600 K": 4e+20, "900 K": 7e+20}, "seebeck_coefficient_at_that_power_factor_microvolt_per_K": {"300 K": -101, "600 K": -132, "900 K": -143}, "gap_of_these_bands_eV": 2.79}, "structure": {"cell": {"a": 3.932, "c": 11.705}, "sites": [["Sr", "2b", "1/3", "2/3", 0], ["Ga", "2a", 0, 0, 0.2289], ["P", "2b", "1/3", "2/3", 0.2979], ["O", "2a", 0, 0, 0.0703]], "relaxed_in": "r²SCAN", "starting_structure": "a guess, made by putting other elements into another crystal's structure, and relaxing or resizing it with learned potentials"}, "ground_state": {"method": "r²SCAN", "program": "dft", "energy_above_hull_meV_per_atom": 0, "magnetic_order": "none"}, "notes_on_the_results": {"notes": ["The bands are r²SCAN's, corrected by a fit to HSE06's own levels at 42 k-points. Near the edges the fit misses a point that is left out of it by about 2 meV, on average.", "The bands have a gap of 2.79 eV, against a gap of 2.35 eV in r²SCAN with spin–orbit coupling.", "Within 0.3 eV of their bottom, the conduction bands have minima at M (3 valleys), at Γ (one valley, 0.06 eV higher), at Γ (one valley, 0.09 eV higher) and at L (3 valleys, in one spin–orbit branch, 0.18 eV higher). Valleys with a barrier of under 15 meV between them count as one. Where the coupling parts the spins, a valley that is named for a point may lie beside it. Where two bands cross, the interpolation can make the crossing look like a valley.", "The sums count the calculated bands' states within 1.2 eV of the band edges, with BoltzTraP2's limit on the Fermi function's argument (fd._FD_XMAX) set to 60. For the second set, our script finds the mean squared velocity at each energy in bins of 0.005 meV, on up to eight randomly shifted k-meshes.", "BoltzTraP2 interpolated the bands from 252 k-points that symmetry leaves distinct, and misses further points near the edges by about 2 meV. The crystal's lattice planes lie up to 11.7 Å apart, so each k-point near a band edge was put on a line of 16 across the zone, at right angles to those planes. As a check, the sums were repeated with lines of half as many, and with a Fourier series that is smoother from one line to the next, each time with other random shifts. That changes the given tables of Seebeck coefficients and conductivities by 2% or less, with a coefficient's size taken as at least 86 μV/K and at most 500."]}, "run_times": {"this_property": ["r²SCAN+SOC single point with band energies, 3 runs (8 atoms, 72 k-points): from 11 s (bands at 42 k-points) to 17 s (bands at 82 k-points) on 16 vCPUs (AMD EPYC), summing to 44 s.", "r²SCAN+SOC single point with band energies, 3 runs (8 atoms, 72 k-points): from 15 s (bands at 2 k-points) to 19 s (bands at 10 k-points) on 4 vCPUs (AMD EPYC), summing to 50 s.", "Gaussian-process model of a hybrid's correction to the bands, 3 runs: 1 to 2 s each on 4 vCPUs (AMD EPYC), summing to 4 s.", "HSE06+SOC single point with band energies, 2 runs (8 atoms, 50 k-points, light settings): 90 s (bands at 14 k-points) and 2.3 min (bands at 18 k-points) on 16 vCPUs (AMD EPYC).", "r²SCAN+SOC single point with band energies (8 atoms, 72 k-points, bands at 82 k-points): 22 s on 16 vCPUs (Intel Xeon).", "BoltzTraP2, band interpolation and Boltzmann transport, 3 runs (8 atoms, 16 bands): from 43 s (252 irreducible k-points) to 46 s (200 irreducible k-points) on 4 vCPUs (Intel Xeon), summing to 2.2 min.", "BoltzTraP2, band interpolation and search for valleys (8 atoms, 16 bands, 176 irreducible k-points): 5 s on 4 vCPUs (Intel Xeon).", "Together these used 91 vCPU-minutes."]}}